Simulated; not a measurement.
{"formula": "NbVP", "space_group": "Pnma", "property": "phonon-limited electrical resistivity", "method": {"name": "Harmonic phonons and their coupling to the electrons by linear response in r²SCAN, without spin–orbit coupling, and then the Boltzmann equation, whose result our own script scales to the converged plasma energy", "program": "dft", "known_error": "In our tests it gave 0.35 to 1.6 times the measured resistivities of 37 compounds, and typically 0.85 times."}, "notes": ["The mesh of phonons stands for a supercell 12 Å wide. The electrons' smearing of 0.4 eV, with which the phonons were calculated, can hide a weak charge-density wave. For the sums over the Fermi surface, the phonons and their coupling were interpolated onto a much denser mesh.", "The resistivity that is given without an axis is the inverse of the conductivity's mean over directions, the mean free path is a mean too, and the plasma energy a root mean square.", "The mean free path isn't scaled to the converged plasma energy, and its convergence with the mesh for the Fermi surface wasn't checked. With an eighth of the points on the mesh for the Fermi surface, the resistivity comes out within 1%, and the wire's differs by under 1%. The full mesh's density of states is within 3% of the converged one. The phonons' own mesh wasn't refined. At q = (0, 0, 0.5), q = (0, 0.5, 0.5), q = (0.5, 0, 0) and q = (0.5, 0.5, 0) in the reciprocal axes of the cell that is given, where a distortion would double the primitive cell, the phonons are merely interpolated, so an instability there could be missed.", "In our tests on 20 superconductors, λ in r²SCAN was typically 1.5 times the value inferred from experiment."], "values": {"resistivity_300K_microohm_cm": 37, "resistivity_by_axis_300K_microohm_cm": {"a": 30, "b": 43, "c": 43}, "resistivity_rise_300K_percent_per_K": 0.39, "resistivity_77K_microohm_cm": 4.3, "resistivity_of_8nm_wire_along_best_of_three_axes_300K_microohm_cm": 40, "current_weighted_mean_free_path_300K_nm": 3.3, "drude_lifetime_300K_fs": 7.5, "electronic_thermal_conductivity_by_wiedemann_franz_300K_W_per_m_K": 20, "plasma_energy_eV": 4.2, "plasma_energy_by_axis_eV": {"a": 4.7, "b": 4.0, "c": 3.9}, "root_mean_square_fermi_speed_1e6_m_per_s": 0.4, "states_of_both_spins_at_fermi_level_per_eV_per_atom": 0.59, "electron_phonon_coupling_lambda": 0.57, "transport_electron_phonon_coupling": 0.59, "phonon_energy_below_which_half_of_the_transport_coupling_lies_meV": 21, "phonon_energy_below_which_half_of_the_resistivity_at_77K_lies_meV": 19}, "structure": {"cell": {"a": 6.39, "b": 3.403, "c": 7.693}, "sites": [["Nb", "4c", 0.039, 0.25, 0.1679], ["V", "4c", 0.1361, 0.25, 0.5573], ["P", "4c", 0.2604, 0.25, 0.8605]], "relaxed_in": "r²SCAN", "starting_structure": "a calculated one from the Materials Project"}, "ground_state": {"method": "r²SCAN", "program": "dft", "energy_above_hull_meV_per_atom": 0, "magnetic_order": "none"}, "notes_on_the_results": {"notes": ["In μΩ cm, the resistivity is 1207 times the transport coupling, λ_tr, over the square of the plasma energy in eV, times 0.92 for how fully 300 K excites the phonons, and times 1.00 for the rest: the current favours the states that scatter least, and the bands change within kT of the Fermi level. The rise with temperature and the value at 77 K are by Ziman's formula, which at 77 K lay 10 to 80% above the full Boltzmann equation in our tests.", "The wire is a square one along a, the best of three directions at right angles, whose walls scatter every electron diffusely. Wires in other directions may differ: in our two tests on cubic metals, they gave up to 7% more in NiAl, and about twice as much in ReO₃."]}, "run_times": {"this_property": ["r²SCAN single point, 2 runs (12 atoms): 4 s (60 k-points) and 15 s (540 k-points) on 4 vCPUs.", "r²SCAN relaxation (12 atoms, 216 k-points, 2 steps): 12 s on 4 vCPUs (Intel Xeon 6975P-C).", "r²SCAN DFPT electron–phonon coupling with its ground state, Boltzmann resistivity and Eliashberg equations (12 atoms, 216 k-points, 8-point q-mesh, 4,096-point fine k- and q-mesh): 89 min on 60 vCPUs (Intel Xeon).", "Together these used 89 vCPU-hours."]}}